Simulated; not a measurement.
{"formula": "NiTe6O13", "space_group": "R-3", "property": "infrared spectrum", "method": {"name": "r²SCAN+U (U = 2.4 eV on Ni), from the harmonic vibrations at Γ and the Born charges, with those charges from Berry phases, and with the electronic permittivity in HSE06", "program": "dft", "known_error": "In our tests of r²SCAN on 200 measured infrared and Raman lines of 41 crystals, half of the frequencies were within 1.6% and nine in ten within 7%, soft ones worst, but no intensity was compared with a measurement; none of those tests was on a magnet."}, "notes": ["In our tests HSE06's electronic permittivity was 5% below the measured one in MnO, and 7 to 25% below PBEsol+U's in four oxides.", "By symmetry, the optical modes are 20Ag + 20Eg, seen in Raman spectra alone; and 19Au + 19Eu, seen in infrared spectra alone.", "Only a few kinds of bond are examined in naming a mode's motion, so it may also stretch others.", "The lines are at their harmonic, transverse frequencies. Stability away from Γ wasn't calculated. Intensities are areas, averaged over directions and for a mole of the formula as it's written. A relative one has the largest as 100, and is null where symmetry forbids the line. Brackets give the direction of the field that is absorbed. Only the main shares of the kinetic energy are given.", "The values leave out spin–orbit coupling.", "The remaining notes are on the crystal's structure and ground state.", "In our tests on oxides of divalent Mn or Ni, the gap in r²SCAN with a U was mostly too narrow, by up to 1.8 eV.", "r²SCAN+U can choose the wrong magnetic order, or give one to a crystal that really has none."], "values": {"infrared_active_lines": 38, "strongest_line_cm-1": 312, "its_intensity_km_per_mol": 3711, "total_intensity_km_per_mol": 19876, "highest_polar_longitudinal_frequency_cm-1": 788, "lines": [{"frequency_cm-1": 54, "symmetry": "Eg", "relative_intensity": null, "raman_active": true, "kinetic_energy": "Te 86%"}, {"frequency_cm-1": 59, "symmetry": "Eu (⊥ c)", "relative_intensity": 0, "raman_active": false, "kinetic_energy": "Te 89%"}, {"frequency_cm-1": 74, "symmetry": "Eg", "relative_intensity": null, "raman_active": true, "kinetic_energy": "Te 92%"}, {"frequency_cm-1": 74, "symmetry": "Au (∥ c)", "relative_intensity": 0, "raman_active": false, "kinetic_energy": "Te 83%, O 16%"}, {"frequency_cm-1": 83, "symmetry": "Eu (⊥ c)", "relative_intensity": 14, "raman_active": false, "kinetic_energy": "Te 70%, O 27%"}, {"frequency_cm-1": 86, "symmetry": "Ag", "relative_intensity": null, "raman_active": true, "kinetic_energy": "Te 88%"}, {"frequency_cm-1": 89, "symmetry": "Au (∥ c)", "relative_intensity": 0, "raman_active": false, "kinetic_energy": "Te 67%, O 33%"}, {"frequency_cm-1": 94, "symmetry": "Eu (⊥ c)", "relative_intensity": 0, "raman_active": false, "kinetic_energy": "Te 78%, O 22%"}, {"frequency_cm-1": 103, "symmetry": "Au (∥ c)", "relative_intensity": 3, "raman_active": false, "kinetic_energy": "Te 79%, O 21%"}, {"frequency_cm-1": 105, "symmetry": "Ag", "relative_intensity": null, "raman_active": true, "kinetic_energy": "O 45%, Te 41%"}, {"frequency_cm-1": 123, "symmetry": "Eu (⊥ c)", "relative_intensity": 1, "raman_active": false, "kinetic_energy": "Te 67%, O 28%"}, {"frequency_cm-1": 125, "symmetry": "Ag", "relative_intensity": null, "raman_active": true, "kinetic_energy": "Te 57%, O 31%"}, {"frequency_cm-1": 127, "symmetry": "Eg", "relative_intensity": null, "raman_active": true, "kinetic_energy": "O 49%, Te 36%"}, {"frequency_cm-1": 144, "symmetry": "Eu (⊥ c)", "relative_intensity": 11, "raman_active": false, "kinetic_energy": "Te 49%, O 31%, Ni 20%"}, {"frequency_cm-1": 145, "symmetry": "Eg", "relative_intensity": null, "raman_active": true, "kinetic_energy": "Te 64%, O 22%"}, {"frequency_cm-1": 149, "symmetry": "Ag", "relative_intensity": null, "raman_active": true, "kinetic_energy": "Te 54%, O 46%"}, {"frequency_cm-1": 154, "symmetry": "Eg", "relative_intensity": null, "raman_active": true, "kinetic_energy": "Te 71%, O 25%"}, {"frequency_cm-1": 161, "symmetry": "Au (∥ c)", "relative_intensity": 0, "raman_active": false, "kinetic_energy": "Te 69%, O 25%"}, {"frequency_cm-1": 169, "symmetry": "Eu (⊥ c)", "relative_intensity": 23, "raman_active": false, "kinetic_energy": "O 68%, Te 32%"}, {"frequency_cm-1": 170, "symmetry": "Ag", "relative_intensity": null, "raman_active": true, "kinetic_energy": "Te 66%, O 34%"}, {"frequency_cm-1": 175, "symmetry": "Ag", "relative_intensity": null, "raman_active": true, "kinetic_energy": "Ni 38%, Te 37%, O 25%"}, {"frequency_cm-1": 176, "symmetry": "Eg", "relative_intensity": null, "raman_active": true, "kinetic_energy": "O 39%, Ni 33%, Te 28%"}, {"frequency_cm-1": 177, "symmetry": "Au (∥ c)", "relative_intensity": 5, "raman_active": false, "kinetic_energy": "Ni 67%, Te 17%, O 16%"}, {"frequency_cm-1": 179, "symmetry": "Eg", "relative_intensity": null, "raman_active": true, "kinetic_energy": "O 74%, Te 25%"}, {"frequency_cm-1": 195, "symmetry": "Au (∥ c)", "relative_intensity": 1, "raman_active": false, "kinetic_energy": "O 69%, Te 27%"}, {"frequency_cm-1": 196, "symmetry": "Eu (⊥ c)", "relative_intensity": 10, "raman_active": false, "kinetic_energy": "Ni 41%, Te 32%, O 27%"}, {"frequency_cm-1": 201, "symmetry": "Eg", "relative_intensity": null, "raman_active": true, "kinetic_energy": "Te 56%, O 42%"}, {"frequency_cm-1": 210, "symmetry": "Ag", "relative_intensity": null, "raman_active": true, "kinetic_energy": "Te 72%, O 26%"}, {"frequency_cm-1": 217, "symmetry": "Au (∥ c)", "relative_intensity": 0, "raman_active": false, "kinetic_energy": "O 59%, Te 34%"}, {"frequency_cm-1": 222, "symmetry": "Eu (⊥ c)", "relative_intensity": 3, "raman_active": false, "kinetic_energy": "O 84%"}, {"frequency_cm-1": 227, "symmetry": "Eg", "relative_intensity": null, "raman_active": true, "kinetic_energy": "Te 53%, O 32%, Ni 15%"}, {"frequency_cm-1": 235, "symmetry": "Eu (⊥ c)", "relative_intensity": 71, "raman_active": false, "kinetic_energy": "O 88%", "motion": "stretches Te–O"}, {"frequency_cm-1": 238, "symmetry": "Ag", "relative_intensity": null, "raman_active": true, "kinetic_energy": "Te 46%, O 28%, Ni 26%"}, {"frequency_cm-1": 239, "symmetry": "Au (∥ c)", "relative_intensity": 4, "raman_active": false, "kinetic_energy": "O 69%, Te 29%"}, {"frequency_cm-1": 243, "symmetry": "Ag", "relative_intensity": null, "raman_active": true, "kinetic_energy": "O 87%"}, {"frequency_cm-1": 254, "symmetry": "Au (∥ c)", "relative_intensity": 4, "raman_active": false, "kinetic_energy": "O 84%, Te 15%"}, {"frequency_cm-1": 259, "symmetry": "Eg", "relative_intensity": null, "raman_active": true, "kinetic_energy": "O 86%"}, {"frequency_cm-1": 268, "symmetry": "Ag", "relative_intensity": null, "raman_active": true, "kinetic_energy": "O 84%, Te 16%"}, {"frequency_cm-1": 269, "symmetry": "Au (∥ c)", "relative_intensity": 0, "raman_active": false, "kinetic_energy": "O 69%, Te 24%"}, {"frequency_cm-1": 281, "symmetry": "Au (∥ c)", "relative_intensity": 0, "raman_active": false, "kinetic_energy": "O 77%, Te 23%"}, {"frequency_cm-1": 290, "symmetry": "Ag", "relative_intensity": null, "raman_active": true, "kinetic_energy": "O 72%, Te 24%"}, {"frequency_cm-1": 291, "symmetry": "Eu (⊥ c)", "relative_intensity": 22, "raman_active": false, "kinetic_energy": "O 78%, Ni 16%"}, {"frequency_cm-1": 299, "symmetry": "Eg", "relative_intensity": null, "raman_active": true, "kinetic_energy": "O 84%"}, {"frequency_cm-1": 312, "symmetry": "Eu (⊥ c)", "relative_intensity": 100, "raman_active": false, "kinetic_energy": "O 83%, Te 15%"}, {"frequency_cm-1": 315, "symmetry": "Eg", "relative_intensity": null, "raman_active": true, "kinetic_energy": "O 82%, Te 16%", "motion": "stretches Te–O"}, {"frequency_cm-1": 316, "symmetry": "Ag", "relative_intensity": null, "raman_active": true, "kinetic_energy": "O 56%, Te 43%"}, {"frequency_cm-1": 337, "symmetry": "Eu (⊥ c)", "relative_intensity": 4, "raman_active": false, "kinetic_energy": "O 78%, Te 21%"}, {"frequency_cm-1": 358, "symmetry": "Au (∥ c)", "relative_intensity": 7, "raman_active": false, "kinetic_energy": "O 91%"}, {"frequency_cm-1": 360, "symmetry": "Eu (⊥ c)", "relative_intensity": 17, "raman_active": false, "kinetic_energy": "O 96%"}, {"frequency_cm-1": 362, "symmetry": "Eg", "relative_intensity": null, "raman_active": true, "kinetic_energy": "O 83%"}, {"frequency_cm-1": 370, "symmetry": "Ag", "relative_intensity": null, "raman_active": true, "kinetic_energy": "O 90%"}, {"frequency_cm-1": 371, "symmetry": "Au (∥ c)", "relative_intensity": 2, "raman_active": false, "kinetic_energy": "O 94%"}, {"frequency_cm-1": 384, "symmetry": "Eu (⊥ c)", "relative_intensity": 0, "raman_active": false, "kinetic_energy": "O 95%"}, {"frequency_cm-1": 405, "symmetry": "Ag", "relative_intensity": null, "raman_active": true, "kinetic_energy": "O 91%"}, {"frequency_cm-1": 406, "symmetry": "Eg", "relative_intensity": null, "raman_active": true, "kinetic_energy": "O 96%"}, {"frequency_cm-1": 433, "symmetry": "Eg", "relative_intensity": null, "raman_active": true, "kinetic_energy": "O 94%", "motion": "stretches Te–O"}, {"frequency_cm-1": 453, "symmetry": "Au (∥ c)", "relative_intensity": 0, "raman_active": false, "kinetic_energy": "O 94%"}, {"frequency_cm-1": 466, "symmetry": "Ag", "relative_intensity": null, "raman_active": true, "kinetic_energy": "O 99%"}, {"frequency_cm-1": 483, "symmetry": "Eu (⊥ c)", "relative_intensity": 1, "raman_active": false, "kinetic_energy": "O 96%", "motion": "stretches Te–O"}, {"frequency_cm-1": 490, "symmetry": "Au (∥ c)", "relative_intensity": 2, "raman_active": false, "kinetic_energy": "O 93%", "motion": "stretches Te–O"}, {"frequency_cm-1": 498, "symmetry": "Ag", "relative_intensity": null, "raman_active": true, "kinetic_energy": "O 99%", "motion": "stretches Te–O"}, {"frequency_cm-1": 505, "symmetry": "Eg", "relative_intensity": null, "raman_active": true, "kinetic_energy": "O 97%", "motion": "stretches Te–O"}, {"frequency_cm-1": 560, "symmetry": "Au (∥ c)", "relative_intensity": 49, "raman_active": false, "kinetic_energy": "O 92%", "motion": "stretches Te–O"}, {"frequency_cm-1": 576, "symmetry": "Ag", "relative_intensity": null, "raman_active": true, "kinetic_energy": "O 95%", "motion": "stretches Te–O"}, {"frequency_cm-1": 581, "symmetry": "Eu (⊥ c)", "relative_intensity": 68, "raman_active": false, "kinetic_energy": "O 91%", "motion": "stretches Te–O"}, {"frequency_cm-1": 601, "symmetry": "Au (∥ c)", "relative_intensity": 40, "raman_active": false, "kinetic_energy": "O 93%", "motion": "stretches Te–O"}, {"frequency_cm-1": 627, "symmetry": "Eg", "relative_intensity": null, "raman_active": true, "kinetic_energy": "O 94%", "motion": "stretches Te–O"}, {"frequency_cm-1": 639, "symmetry": "Eu (⊥ c)", "relative_intensity": 18, "raman_active": false, "kinetic_energy": "O 94%", "motion": "stretches Te–O"}, {"frequency_cm-1": 643, "symmetry": "Ag", "relative_intensity": null, "raman_active": true, "kinetic_energy": "O 94%", "motion": "stretches Te–O"}, {"frequency_cm-1": 661, "symmetry": "Eg", "relative_intensity": null, "raman_active": true, "kinetic_energy": "O 95%", "motion": "stretches Te–O"}, {"frequency_cm-1": 699, "symmetry": "Eu (⊥ c)", "relative_intensity": 36, "raman_active": false, "kinetic_energy": "O 91%", "motion": "stretches Te–O"}, {"frequency_cm-1": 709, "symmetry": "Ag", "relative_intensity": null, "raman_active": true, "kinetic_energy": "O 93%", "motion": "stretches Te–O"}, {"frequency_cm-1": 709, "symmetry": "Eg", "relative_intensity": null, "raman_active": true, "kinetic_energy": "O 93%", "motion": "stretches Te–O"}, {"frequency_cm-1": 726, "symmetry": "Au (∥ c)", "relative_intensity": 1, "raman_active": false, "kinetic_energy": "O 92%", "motion": "stretches Te–O"}, {"frequency_cm-1": 754, "symmetry": "Ag", "relative_intensity": null, "raman_active": true, "kinetic_energy": "O 93%", "motion": "stretches Te–O"}, {"frequency_cm-1": 764, "symmetry": "Au (∥ c)", "relative_intensity": 10, "raman_active": false, "kinetic_energy": "O 91%", "motion": "stretches Te–O"}, {"frequency_cm-1": 764, "symmetry": "Eg", "relative_intensity": null, "raman_active": true, "kinetic_energy": "O 93%", "motion": "stretches Te–O"}, {"frequency_cm-1": 780, "symmetry": "Eu (⊥ c)", "relative_intensity": 2, "raman_active": false, "kinetic_energy": "O 92%", "motion": "stretches Te–O"}]}, "structure": {"cell": {"a": 10.181, "c": 19.047}, "sites": [["Ni", "6c", 0, 0, 0.243], ["Te", "18f", 0.0637, 0.2331, 0.9089], ["Te", "18f", 0.0829, 0.238, 0.4047], ["O", "6c", 0, 0, 0.4127], ["O", "18f", 0.0028, 0.2528, 0.5523], ["O", "18f", 0.0551, 0.1936, 0.8127], ["O", "18f", 0.0554, 0.1833, 0.0698], ["O", "18f", 0.0932, 0.8894, 0.3066]], "relaxed_in": "r²SCAN+U (U = 2.4 eV on Ni)", "starting_structure": "a measured one from the Crystallography Open Database"}, "ground_state": {"method": "r²SCAN+U", "program": "dft", "energy_above_hull_meV_per_atom": 7, "magnetic_order": "antiferromagnetic"}, "notes_on_the_results": {"notes": ["The Born charges, as means over directions and each element's atoms, are 2.44 for Ni, 4.58 for Te and −2.30 for O. A line's dipole needn't follow from the mean Born charges, since their principal values run from 2.59 to 6.41 for Te and from −4.56 to −0.92 for O."]}, "run_times": {"this_property": ["r²SCAN+U finite-difference Γ-point phonons with their ground state (40 atoms, 3×3×3 k-mesh, spin-polarised): 45 min on 16 vCPUs (AMD EPYC).", "r²SCAN+U single point with Berry-phase polarisation, 41 runs (40 atoms, 3×3×3 k-mesh, spin-polarised): 29 to 92 s each on 16 vCPUs (AMD EPYC), summing to 50 min.", "HSE06 single point (40 atoms, 9 k-points, spin-polarised): 91 s on 16 vCPUs (AMD EPYC).", "HSE06 DFPT permittivity and Born charges with their ground state (40 atoms, 9 k-points, further k-points of its own for the field's response, spin-polarised): 11 min on 32 vCPUs (AMD EPYC).", "Together these used 32 vCPU-hours."]}}